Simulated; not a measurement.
{"material": "amorphous Ta₇₀Ti₃₀ oxide", "nominal_atomic_percent": {"O": 70.15, "Ta": 20.9, "Ti": 8.96}, "how_its_cells_were_made": "The learned potential PET-MAD-S 1.6 cooled 6 melts of about 100 atoms (starting temperature 3900 to 4500 K) at 85 to 98 K/ps, with its pressure corrected to DFT's, to 45% of their starting temperature, and then to 300 K in a few ps. VASP, in r²SCAN+rVV10 without spin, then relaxed each glass's atoms and volume at 0 K. Springs kept the hot anions from pairing. So fast a quench leaves more disorder than a real glass has, and the composition may really crystallise or unmix.", "cell": "Number 5 of 6. One cell's values scatter about the glass's.", "atoms_in_the_cell": {"O": 68, "Ta": 20, "Ti": 9}, "structure": {"method": "A learned potential's quench, last relaxed in r²SCAN+rVV10 by our DFT code.", "cubic_cell_side_angstrom": 10.89, "positions_angstrom": {"O": [[3.21, 7.91, 8.32], [7.39, 9.24, 4.99], [1.33, 0.49, 9.58], [7.64, 5.02, 9.36], [3.16, 6.9, 2.84], [6.92, 4.75, 1.21], [3.87, 9.12, 10.62], [9.71, 7.14, 1.69], [10.8, 3.33, 10.18], [6.02, 7.21, 5.59], [0.69, 2.63, 2.79], [6.95, 7.31, 1.74], [10.2, 10.08, 5.0], [2.47, 10.48, 1.47], [3.44, 2.45, 7.59], [5.6, 6.67, 8.24], [5.26, 0.3, 4.09], [3.44, 6.87, 5.78], [4.22, 6.69, 0.58], [3.77, 4.03, 0.69], [8.78, 2.55, 1.08], [9.77, 4.6, 2.79], [8.59, 2.43, 9.27], [1.03, 4.65, 0.84], [0.4, 1.96, 7.98], [2.66, 4.43, 2.94], [6.47, 9.18, 10.13], [8.98, 2.21, 6.68], [5.06, 0.26, 1.11], [0.04, 1.27, 0.58], [6.69, 0.46, 9.06], [8.54, 8.29, 7.62], [9.28, 4.9, 0.46], [9.51, 7.27, 5.22], [0.64, 4.47, 7.82], [9.92, 4.43, 5.61], [8.98, 8.59, 10.17], [4.08, 10.59, 8.46], [7.66, 5.71, 6.5], [2.49, 5.72, 9.86], [2.41, 9.35, 3.84], [7.9, 1.09, 4.25], [5.92, 1.3, 6.39], [4.42, 9.39, 5.83], [1.66, 3.37, 5.45], [10.67, 6.56, 9.64], [4.74, 9.04, 2.67], [6.13, 2.73, 10.57], [7.94, 10.86, 6.91], [1.18, 8.93, 10.1], [9.35, 10.86, 9.14], [3.81, 1.43, 10.2], [6.38, 3.24, 7.81], [6.14, 9.17, 7.48], [1.57, 7.15, 0.81], [2.35, 0.76, 4.16], [4.2, 2.7, 4.73], [6.6, 3.51, 4.92], [0.88, 6.24, 4.18], [7.96, 5.83, 3.85], [1.95, 0.06, 6.86], [5.99, 2.46, 2.29], [5.34, 5.82, 3.35], [1.25, 8.55, 5.79], [5.08, 4.85, 6.42], [0.06, 1.39, 5.4], [3.47, 1.81, 2.34], [10.7, 9.57, 1.24]], "Ta": [[10.5, 7.99, 0.18], [3.69, 10.69, 2.89], [5.08, 10.51, 10.17], [4.6, 7.83, 7.07], [8.29, 5.87, 1.89], [2.67, 5.57, 1.35], [10.41, 1.48, 9.56], [4.84, 2.94, 6.5], [10.47, 3.34, 1.39], [6.33, 5.41, 4.88], [2.35, 2.79, 3.75], [7.75, 3.66, 10.72], [1.2, 10.41, 5.25], [2.22, 7.48, 4.54], [4.6, 2.37, 0.77], [0.07, 3.09, 6.45], [7.87, 9.58, 8.87], [0.76, 5.03, 9.59], [6.09, 10.28, 5.81], [5.11, 7.31, 2.13]], "Ti": [[9.13, 0.61, 5.48], [2.71, 7.8, 10.13], [1.07, 10.54, 0.42], [6.62, 5.22, 7.92], [10.01, 5.71, 4.4], [2.73, 0.84, 8.36], [7.99, 7.72, 6.01], [6.26, 1.95, 3.91], [7.54, 1.71, 7.85]]}}, "density": {"method": "The volume that VASP's r²SCAN+rVV10 gave after the learned potential's quench.", "known_error": "It was 4% from the measured density (root mean square) in 45 oxide glasses and dense films.", "g_per_cm3": 6.61}, "thermal_conductivity": {"method": "Calculated by the harmonic theory of Allen and Feldman, in r²SCAN+rVV10 without spin, by our plane-wave PAW DFT code. That relaxed the cell's atoms again at its volume, to 0.003 eV/Å, and found its force constants by perturbation theory, at 500 eV and Γ. They were interpolated to 4×4×4 wavevectors, with the long-ranged forces of the Born charges. A mode's diffusivity sums its couplings to the others by the heat flux, and we gave that sum's delta function a Gaussian's standard deviation of 1.2 meV, which is four spacings of the lower half of the modes. The modes have Bose–Einstein statistics, and the structure is frozen at every temperature. Anharmonicity, the long free paths of sound waves, any electrons' heat and a film's interfaces are left out.", "known_error": "It usually reads low, and it failed its check on films. For about 55 bulk oxide glasses at room temperature, it gave a median 0.8 of the measured value, and 0.65 to 1.1 for eight in ten. About a quarter of those were measured as diffusivities, which we multiplied by our own heat capacities. For 19 oxide and nitride films the median was 0.8 too, but that range was 0.5 to 1.6, and it predicted the changes between one laboratory's films no better than assuming none. In–Zn and In–Ga–Zn oxides read 0.45 to 0.75, and no oxide of Hf or Zr could be checked. Other temperatures are nearly unchecked, and the cold values can be much lower still, as Si₃N₄'s was at 100 K.", "at_300_k_w_per_m_k": 0.746, "along_x_y_and_z_at_300_k_w_per_m_k": [0.721, 0.815, 0.703], "by_temperature_w_per_m_k": {"100 K": 0.368, "150 K": 0.504, "200 K": 0.608, "250 K": 0.687, "300 K": 0.746, "400 K": 0.826, "500 K": 0.874, "600 K": 0.903}}, "dielectric_response": {"method": "Perturbation theory in r²SCAN+rVV10 by our DFT code, on a shifted 2×2×2 mesh, with the ions' part from the harmonic modes at Γ. One soft mode can dominate that part in a cell.", "known_error": "These weren't themselves checked against measurements. In 356 oxide cells both constants were a median 2% above those of a method in VASP, whose static constant erred by about 25% against measured oxides. That one was 1.6 to 1.8 times too high for five of nine films with much La or Zr, and only 0.4 to 0.6 of the four highest measured constants, those of Nb₂O₅, SrTa₂O₆, LaLuO₃ and a bismuth borate.", "electronic_dielectric_constant": 4.6, "static_dielectric_constant": 21.0, "mean_born_charges_e": {"O": -2.55, "Ta": 6.41, "Ti": 4.99}}, "run_times": ["r²SCAN+rVV10 relaxation, perturbation theory with a field and Allen–Feldman sums in our DFT code (97 atoms): 506 s on 16 vCPUs (AMD EPYC)."]}